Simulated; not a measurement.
{"formula": "PSeCl", "space_group": "C2/m", "property": "refractive index and optical absorption", "method": {"name": "r²SCAN+rVV10 by independent particles, moved to HSE06's gap, without excitons, local fields, phonons or spin–orbit coupling", "program": "dft", "known_error": "In our tests on 54 crystals with direct gaps over 1.2 eV, it missed the refractive index measured below the gap by 3% on average, while Abbe numbers were about a quarter too high, and absorption near the edge was often only half the measured."}, "notes": ["Local fields would lower the index and the absorption most for light polarised perpendicular to its chains.", "The onsets share the error of HSE06's gap. In our tests on 150 semiconductors to which it gave 1 to 4 eV, HSE06 missed the measured gap by 0.3 eV on average, and was up to about 1 eV too narrow in ionic ones.", "Coordinates of k are in the reciprocal axes of the conventional cell.", "The remaining notes are on the crystal's structure and ground state.", "The gap in r²SCAN+rVV10 is typically 20 to 30% too narrow, by our tests."], "caution": "The crystal's structure or ground state is in some doubt; see the notes after the results.", "structure": {"cell": {"a": 18.337, "b": 3.333, "c": 5.221, "beta": 97.32}, "sites": [["P", "4i", 0.0893, 0, 0.0447], ["Se", "4i", 0.4043, 0, 0.2544], ["Cl", "4i", 0.1945, 0, 0.2443]], "relaxed_in": "r²SCAN+rVV10", "starting_structure": "a calculated one from the Alexandria database"}, "values": {"refractive_index_at_long_wavelengths": 2.3, "electronic_permittivity": 5.28, "refractive_index_at_589_nm": 2.44, "refractive_index_at_589_nm_by_polarisation": {"at 23° from a": 2.14, "at 31° from c": 2.43, "along b": 2.71}, "birefringence_at_long_wavelengths": 0.461, "birefringence_at_589_nm": 0.562, "abbe_number": null, "onset_of_direct_absorption_at_1_per_μm_eV": 3.0, "onset_above_band_gap_eV": 0.35, "onset_of_direct_absorption_at_10_per_μm_eV": 3.63, "direct_absorption_at_589_nm_per_μm": 0, "efficiency_of_an_ideal_solar_cell_0.5_μm_thick_by_direct_absorption_percent": 5.1}, "ground_state": {"method": "r²SCAN+rVV10", "program": "dft", "energy_above_hull_meV_per_atom": 54, "magnetic_order": "none"}, "notes_on_the_results": {"notes": ["Every transition is moved up by 0.61 eV, which makes the least direct gap 2.72 eV, as in HSE06. The band gap in HSE06 is 2.64 eV, and without phonons nothing is absorbed between the two.", "The transition across r²SCAN+rVV10's least direct gap, at a point near k = (0.81, 0, −0.47), is weak: its Kane energy 2|p|²/m is 0.06 eV, as a mean over polarisations. The first transition at that point whose mean Kane energy is 1 eV or more lies 1.21 eV higher.", "Some polarisation reaches 1 per μm at 2.84 eV, and at 3.16 eV all of them do, a spread of 0.33 eV. The first polarisation lies at 22° from c and the last along b, 90° apart.", "Up to 10 eV, the mean ε₂, smoothed by 0.1 eV, has peaks of 7.0 at 4.3 eV, 10 at 6.1 eV and 6.7 at 8.3 eV.", "The mean index rises by 0.1279 from 656 to 486 nm, for an Abbe number of 11.2, which doesn't count, since the crystal absorbs at or near those wavelengths.", "Sunlight (AM1.5G) offers 4.6 mA/cm² above the band gap of 2.64 eV, of which a film 500 nm thick on a mirror, with no reflection at its front, absorbs 2.4 by direct transitions. With only the radiative loss of a perfect absorber with that gap, a film's efficiency would be 5.1%.", "The remaining notes are on the crystal's structure and ground state.", "The crystal's relaxation began in space group P-1 with 6 atoms in the primitive cell, and ended within 0.03 Å of the higher symmetry of space group C2/m.", "Started from a learned potential's guess instead, DFT relaxes the crystal into another form, with space group P2_1/m and 25.53 Å³ per atom, which is 17 meV per atom lower, and which the energy above the hull doesn't count."]}, "run_times": {"this_property": ["HSE06 single point with band energies (6 atoms, 56 k-points, bands at 9 k-points): 14 s on 16 vCPUs (Intel Xeon).", "r²SCAN+rVV10 single point with independent-particle optics (6 atoms, 126 k-points, 63-point k-mesh for the optics, 58 bands, k·p interpolation between the k-points): 61 s on 4 vCPUs (Intel Xeon).", "r²SCAN+rVV10 single point with independent-particle optics (6 atoms, 126 k-points, 1 k-point for the optics, 12 empty bands): 40 s on 4 vCPUs (Intel Xeon).", "Together these used 10 vCPU-minutes."]}}